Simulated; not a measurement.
{"title": "Si₂H₆(g) → Si₂H₅* + H*, at the two atoms of one dimer (bare Si and bare Si) on otherwise H-covered Si(001)-2×1", "sort": "dissociative adsorption", "process": "epitaxy on Si from the vapour, or its doping, pretreatment or contamination", "equation": "Si₂H₆(g) → Si₂H₅* + H*", "surface": "H-covered Si(001)-2×1: rows of dimers, eight to a cell. Each dangling bond bears H, except at the reacting site. The site is the two atoms of one dimer (Si and Si), which are bare. What it costs to uncover a site isn't counted. In the equation, * marks a group on the surface.", "molecules": ["disilane"], "series": [{"series": "dissociative adsorption, as the reaction changes (crystal: Si; face: (001)-2×1; cover of the other sites: H; at the two atoms of one dimer (bare Si and bare Si))", "what_changes": "the reaction", "here": "Si₂H₆(g) → Si₂H₅* + H*"}, {"series": "dissociative adsorption, as the cover of the other sites changes (reaction: Si₂H₆(g) → Si₂H₅* + H*; crystal: Si; face: (001)-2×1; at the two atoms of one dimer (bare Si and bare Si))", "what_changes": "the cover of the other sites", "here": "H"}, {"series": "dissociative adsorption, as the crystal changes (reaction: Si₂H₆(g) → Si₂H₅* + H*; face: (001)-2×1; cover of the other sites: H; site: the two atoms of one dimer)", "what_changes": "the crystal", "here": "Si, at the two atoms of one dimer (bare Si and bare Si)"}, {"series": "dissociative adsorption, as the face changes (reaction: Si₂H₆(g) → Si₂H₅* + H*; crystal: Si; cover of the other sites: H)", "what_changes": "the face", "here": "(001)-2×1, at the two atoms of one dimer (bare Si and bare Si)"}, {"series": "dissociative adsorption, as the site changes (reaction: Si₂H₆(g) → Si₂H₅* + H*; crystal: Si; face: (001)-2×1; cover of the other sites: H)", "what_changes": "the site", "here": "at the two atoms of one dimer (bare Si and bare Si)"}, {"series": "dissociative adsorption, as the site's atoms change (reaction: Si₂H₆(g) → Si₂H₅* + H*; crystal: Si; face: (001)-2×1; cover of the other sites: H; site: the two atoms of one dimer)", "what_changes": "the site's atoms", "here": "at the two atoms of one dimer (bare Si and bare Si)"}], "method": {"slab": "The slab has 7 atomic layers, and was built at the bulk's r²SCAN+rVV10 lattice constants. Its lowest two layers are held, as is the underside's ending of H. The top's reconstruction and cover were chosen, and weren't tested against others. For this record DFT relaxed all but the 64 held atoms of the slab's 158 (Si₁₁₂H₄₆), in a periodic cell of 15.37 by 15.37 Å at 90° (2.36 nm²) that is 27.5 Å high.", "dft": "Plane-wave PAW DFT in our DFT code, with a cutoff of 510 eV (around which the plane waves fade out), the single k-point (0.25, 0.25), Gaussian smearing of 0.02 eV and a dipole correction. Each gas is one molecule in a box, at the same cutoff. Structures were converged on r²SCAN+rVV10's own forces, to 0.03 eV/Å unless a doubt says otherwise, by our optimiser, in which a learned potential only chooses the next point. Each energy is then a single point with a search for lower electronic states, magnetic ones included. The values in HSE06-D3(BJ), rev-vdW-DF2 and RPBE are such single points on r²SCAN+rVV10's structures, and not those methods' own minima or saddles. RPBE has no dispersion term, so can put a state that dispersion binds, as it does a large adsorbed molecule, far too high.", "search": "Paths were searched with the potential PET-MAD (PET-MAD-S 1.6, learned from r²SCAN without spin), with D3(BJ) added. From 2 choices of reacting atoms it relaxed 110 poses with the bonds half made, tried to climb from 20 of them to saddles, and drove the bonds from 10 other starts, and found 8 paths, repeats included. 3 of the lowest paths were then tried in DFT. The record gives one that runs downhill from the gas if there is one, and otherwise the lowest, preferring those without side reactions. Each saddle has a negative curvature in DFT, and was followed down on both sides. A lower path, or another reaction altogether, may exist. Any barrier between the gas and the path's start wasn't searched for in DFT.", "clusters": "A value “on a cluster” is the slab's in HSE06-D3(BJ), plus the named method's less HSE06-D3(BJ)'s on H18Si11, which is cut from each structure around the reacting atoms, with H on its 12 cut bonds. A gas is its own cluster. Those runs are our DFT code's, all-electron and scalar-relativistic, with the functionals in x2c-TZVPPall with added diffuse functions, and with no counterpoise correction. CCSD(T) is on restricted Hartree–Fock orbitals, with a frozen core and frozen natural orbitals, in x2c-TZVPPall, and MP2 adds the step to x2c-QZVPPall with diffuse functions, without extrapolating. Whatever the cluster leaves out, such as most of a molecule's binding by dispersion, stays the hybrid's. As a test of the cut, the change from r²SCAN+rVV10 to HSE06-D3(BJ) in the barrier differs by 0.01 eV between cluster and slab, or 11% of that value.", "zero_point_terms": "They are harmonic, from the vibrations of 14 atoms at and around the reacting bonds, with all the others held. Each is for r²SCAN+rVV10's own states, and needn't suit a method whose value is between others.", "warnings": "The optimiser's points go through the program's interface for dynamics, which can warn of a trajectory's energy whenever the search jumps to an unrelated structure. A real change of electronic state at a given structure shows against its single point, and is then listed as a doubt."}, "known_errors": ["This sort of step missed our check against measurements. Against 3 measured activation energies of hydrides' and HCl's sticking on Si(001) and Ge(001), with zero-point terms added and the lowest of our mechanisms for each, r²SCAN+rVV10 was off by 0.33 eV on average (98% of their mean size), and too low in each. On the same structures the error was 0.26 eV (77%) in HSE06-D3(BJ), 0.21 eV (62%) in rev-vdW-DF2, 0.19 eV (57%) in RPBE. An apparent activation energy of sticking is only a rough measure of the saddle's energy from the gas.", "In 94 random steps of this kind, a second search with two to four times the tries found a path more than 0.1 eV lower, or one with no barrier, in 6, where barriers averaged 1.0 eV. Six slower ones hadn't ended, and neither search can find a mechanism that wasn't among its routes.", "On our structures, mostly of non-metals, VASP's single points repeated 133 of r²SCAN+rVV10's barriers to 0.008 eV on average (1% of their mean size), and 159 reaction energies to 0.012 eV (1%). A finer k-mesh moved such values by under 0.01 eV on average (under 1%), and by 0.17 eV at most.", "Energies are electronic ones, extrapolated to no smearing, with no zero-point, thermal or entropy terms and no spin–orbit coupling. They hold for this slab and coverage, and the slab's size wasn't varied for this case."], "reacting_bonds": {"site_and_mechanism": "Si₂H₅ goes to a surface Si atom and H to the other", "bonds_to_form": ["Si160–Si11", "H161–Si12"], "bonds_to_break": ["Si160–H161"]}, "outcome": "One saddle was found on the path.", "values": [{"quantity": "barrier", "definition": "The energy of the saddle less that of the path's start.", "eV": {"r²SCAN+rVV10": 0.14, "CCSD(T) on a cluster": 0.25, "HSE06-D3(BJ)": 0.16, "rev-vdW-DF2": 0.19, "RPBE": 0.17, "ωB97M-V on a cluster": 0.27}, "agreement": "The slab's 3 methods with dispersion span 0.05 eV, or 36% of r²SCAN+rVV10's value.", "zero_point_term_to_add_eV": {"r²SCAN+rVV10": -0.02}}, {"quantity": "saddle's energy from the gas", "definition": "The energy of the saddle less that of the reactants apart. It's negative where the saddle lies below the gas's level.", "eV": {"r²SCAN+rVV10": -0.32, "CCSD(T) on a cluster": -0.2, "HSE06-D3(BJ)": -0.49, "rev-vdW-DF2": -0.23, "RPBE": 0.31, "ωB97M-V on a cluster": -0.3}, "agreement": "The slab's 3 methods with dispersion agree on the sign, and span 0.26 eV, or 81% of r²SCAN+rVV10's value. RPBE, without dispersion, has the opposite sign to r²SCAN+rVV10.", "zero_point_term_to_add_eV": {"r²SCAN+rVV10": 0.02}}, {"quantity": "reverse barrier", "definition": "The energy of the saddle less that of the path's end.", "eV": {"r²SCAN+rVV10": 2.21, "CCSD(T) on a cluster": 2.37, "HSE06-D3(BJ)": 2.21, "rev-vdW-DF2": 2.09, "RPBE": 1.99, "ωB97M-V on a cluster": 2.32}, "agreement": "The slab's 3 methods with dispersion span 0.12 eV, or 5% of r²SCAN+rVV10's value.", "zero_point_term_to_add_eV": {"r²SCAN+rVV10": -0.04}}, {"quantity": "largest rise", "definition": "Each method's own largest rise from one state to a later one, between the reactants and the products, among the states that it calculated. In r²SCAN+rVV10 it's from the path's start to the saddle.", "eV": {"r²SCAN+rVV10": 0.14, "CCSD(T) on a cluster": 0.25, "HSE06-D3(BJ)": 0.16, "rev-vdW-DF2": 0.19, "RPBE": 0.31, "ωB97M-V on a cluster": 0.27}, "agreement": "The slab's 3 methods with dispersion span 0.05 eV, or 36% of r²SCAN+rVV10's value.", "zero_point_term_to_add_eV": {"r²SCAN+rVV10": -0.02}}, {"quantity": "adsorption energy", "definition": "The energy of the path's start less that of the reactants apart. It's negative where the gas binds, before it reacts. Only places near the reacting sites were searched.", "eV": {"r²SCAN+rVV10": -0.46, "CCSD(T) on a cluster": -0.45, "HSE06-D3(BJ)": -0.65, "rev-vdW-DF2": -0.43, "RPBE": 0.15, "ωB97M-V on a cluster": -0.57}, "agreement": "The slab's 3 methods with dispersion agree on the sign, and span 0.22 eV, or 48% of r²SCAN+rVV10's value. RPBE, without dispersion, has the opposite sign to r²SCAN+rVV10.", "zero_point_term_to_add_eV": {"r²SCAN+rVV10": 0.03}}, {"quantity": "reaction energy", "definition": "The energy of the path's end less that of the reactants apart. It's negative where the step releases energy. The product is the minimum in which this path ends, and may not be the lowest.", "eV": {"r²SCAN+rVV10": -2.53, "CCSD(T) on a cluster": -2.57, "HSE06-D3(BJ)": -2.69, "rev-vdW-DF2": -2.32, "RPBE": -1.68, "ωB97M-V on a cluster": -2.62}, "agreement": "The slab's 3 methods with dispersion agree on the sign, and span 0.37 eV, or 15% of r²SCAN+rVV10's value. RPBE, without dispersion, has the same sign as r²SCAN+rVV10.", "zero_point_term_to_add_eV": {"r²SCAN+rVV10": 0.05}}], "rate_constants": {"about": "log₁₀ of rates in s⁻¹ over one saddle at one site, by harmonic transition-state theory. Each takes its method's energies, and r²SCAN+rVV10's quantum vibrations of the atoms that the zero-point terms cover, with those under 50 cm⁻¹ raised to that. The spread is that of the methods with dispersion. It isn't the whole error, since tunnelling, other paths, anharmonic motion and the other atoms' entropy are left out. None is given where a barrier is too low for the theory, or from a molecule that the method binds by under 3kT. They haven't been checked against measurements, and aren't rates of growth or etching.", "tables": [{"of": "From the gas over the saddle. It's for a free site and an ideal gas at 1 Torr, and holds while adsorbed molecules mostly desorb again. None is given where they would mostly fill the site.", "rates": [{"celsius": 400, "log10_per_second": {"r²SCAN+rVV10": 3.4, "CCSD(T) on a cluster": 2.5, "HSE06-D3(BJ)": 4.7, "rev-vdW-DF2": 2.8, "RPBE": -1.3, "ωB97M-V on a cluster": 3.3}, "spread_in_decades": 2.2}, {"celsius": 600, "log10_per_second": {"r²SCAN+rVV10": 3.0, "CCSD(T) on a cluster": 2.4, "HSE06-D3(BJ)": 4.0, "rev-vdW-DF2": 2.6, "RPBE": -0.6, "ωB97M-V on a cluster": 2.9}, "spread_in_decades": 1.6}, {"celsius": 800, "log10_per_second": {"r²SCAN+rVV10": 2.9, "CCSD(T) on a cluster": 2.3, "HSE06-D3(BJ)": 3.6, "rev-vdW-DF2": 2.5, "RPBE": -0.1, "ωB97M-V on a cluster": 2.8}, "spread_in_decades": 1.3}, {"celsius": 1000, "log10_per_second": {"r²SCAN+rVV10": 2.7, "CCSD(T) on a cluster": 2.3, "HSE06-D3(BJ)": 3.4, "rev-vdW-DF2": 2.4, "RPBE": 0.2, "ωB97M-V on a cluster": 2.7}, "spread_in_decades": 1.1}]}, {"of": "From the path's start over the saddle. The molecule can desorb instead, so this doesn't rank gases by how readily they react.", "rates": [{"celsius": 400, "log10_per_second": {"r²SCAN+rVV10": 11.3, "CCSD(T) on a cluster": 10.5, "HSE06-D3(BJ)": 11.1, "rev-vdW-DF2": 10.9, "RPBE": null, "ωB97M-V on a cluster": 10.3}, "spread_in_decades": 1.0}, {"celsius": 600, "log10_per_second": {"r²SCAN+rVV10": 11.5, "CCSD(T) on a cluster": 10.9, "HSE06-D3(BJ)": 11.4, "rev-vdW-DF2": 11.2, "RPBE": null, "ωB97M-V on a cluster": 10.8}, "spread_in_decades": 0.7}, {"celsius": 800, "log10_per_second": {"r²SCAN+rVV10": 11.7, "CCSD(T) on a cluster": 11.1, "HSE06-D3(BJ)": 11.5, "rev-vdW-DF2": 11.4, "RPBE": null, "ωB97M-V on a cluster": 11.0}, "spread_in_decades": 0.7}, {"celsius": 1000, "log10_per_second": {"r²SCAN+rVV10": 11.7, "CCSD(T) on a cluster": 11.3, "HSE06-D3(BJ)": 11.7, "rev-vdW-DF2": 11.5, "RPBE": null, "ωB97M-V on a cluster": 11.2}, "spread_in_decades": 0.5}]}, {"of": "Backwards from the path's end over the saddle.", "rates": [{"celsius": 400, "log10_per_second": {"r²SCAN+rVV10": -3.6, "CCSD(T) on a cluster": -4.8, "HSE06-D3(BJ)": -3.6, "rev-vdW-DF2": -2.7, "RPBE": -2.0, "ωB97M-V on a cluster": -4.4}, "spread_in_decades": 2.1}, {"celsius": 600, "log10_per_second": {"r²SCAN+rVV10": 0.1, "CCSD(T) on a cluster": -0.8, "HSE06-D3(BJ)": 0.2, "rev-vdW-DF2": 0.8, "RPBE": 1.4, "ωB97M-V on a cluster": -0.5}, "spread_in_decades": 1.6}, {"celsius": 800, "log10_per_second": {"r²SCAN+rVV10": 2.5, "CCSD(T) on a cluster": 1.7, "HSE06-D3(BJ)": 2.5, "rev-vdW-DF2": 3.1, "RPBE": 3.5, "ωB97M-V on a cluster": 2.0}, "spread_in_decades": 1.4}, {"celsius": 1000, "log10_per_second": {"r²SCAN+rVV10": 4.1, "CCSD(T) on a cluster": 3.5, "HSE06-D3(BJ)": 4.1, "rev-vdW-DF2": 4.6, "RPBE": 5.0, "ωB97M-V on a cluster": 3.7}, "spread_in_decades": 1.1}]}]}, "notes": ["HSE06-D3(BJ)'s values, and those on a cluster that build on them, are less sure, since the program warned of the surface before the step and the saddle (dispersion reference change)."], "states": {"about": "All of these are r²SCAN+rVV10's, unless a key names another method. An atom's number is its place in the cell, and a bonded neighbour is any atom within about 1.3 times the sum of the covalent radii, which at a saddle can be a mere contact. Energies count from the surface before the step, with any arriving gas far away. An imaginary wavenumber is from DFT's curvature along a direction that the optimiser's model gave, so its size is a lower limit. Stiff vibrations are the harmonic ones above 1300 cm⁻¹, of the atoms around the reacting bonds alone. Bader's charges are left out where their basins were doubtful, and on a slab with covalent bonds between like atoms, where their signs can mislead. Löwdin's are on another scale, and are too positive by the electrons that their orbitals miss, as their mean shows. A slab's gap and edges are those of the whole thin slab at its k-points, surface states and underside included, so they aren't the material's own. Those points omit Γ, so they can overstate even the slab's gap, and serve only to compare states. Where a molecule has no bound empty level, its LUMO is a state of its box. The dipole is the whole cell's, and is positive where its positive end is on top.", "in_order": [{"state": "the surface before the step", "is": "a minimum", "bonded_neighbours_Å": {"Si11": "Si12 2.30, Si23 2.38, Si27 2.38", "Si12": "Si11 2.30, Si28 2.33, Si24 2.33"}, "loewdin_charges_e": {"Si11": -0.14, "Si12": 0.22, "mean of all atoms": 0.04}, "gap_eV": {"r²SCAN+rVV10": 1.17, "HSE06-D3(BJ)": 1.56}, "band_edges_from_the_vacuum_eV": {"r²SCAN+rVV10": {"highest_filled": -5.15, "lowest_empty": -3.97}, "HSE06-D3(BJ)": {"highest_filled": -5.33, "lowest_empty": -3.77}}, "dipole_e_Å": 0.14}, {"state": "the arriving gas", "is": "a molecule of Si₂H₆", "lengths_Å": {"Si160–H161": 1.48}, "stiff_vibrations_per_cm": [2209, 2214, 2215, 2216, 2224, 2225], "bonded_neighbours_Å": {"Si160": "H163 1.48, H162 1.48, H161 1.48, Si159 2.34", "H161": "Si160 1.48"}, "loewdin_charges_e": {"Si160": 0.4, "H161": -0.07, "mean of all atoms": 0.05}, "homo_lumo_gap_eV": {"r²SCAN+rVV10": 7.19, "HSE06-D3(BJ)": 7.45}}, {"state": "the path's start", "is": "a minimum", "energy_eV": -0.46, "lengths_Å": {"Si160–Si11": 3.52, "H161–Si12": 1.78, "Si160–H161": 1.56}, "stiff_vibrations_per_cm": [1777, 2178, 2190, 2244, 2255, 2259], "bonded_neighbours_Å": {"Si11": "Si12 2.37, Si23 2.39, Si27 2.39", "Si12": "H161 1.78, Si28 2.35, Si24 2.35, Si11 2.37", "Si160": "H162 1.48, H163 1.49, H161 1.56, Si159 2.34", "H161": "Si160 1.56, Si12 1.78"}, "loewdin_charges_e": {"Si11": -0.23, "Si12": 0.25, "Si160": 0.49, "H161": -0.07, "mean of all atoms": 0.04}, "gap_eV": {"r²SCAN+rVV10": 1.57, "HSE06-D3(BJ)": 2.0}, "dipole_e_Å": 0.49}, {"state": "the saddle", "is": "a saddle", "energy_eV": -0.32, "lengths_Å": {"Si160–Si11": 2.86, "H161–Si12": 1.6, "Si160–H161": 1.72}, "angles_deg": {"H161–Si160–Si11": 81, "Si160–H161–Si12": 113}, "imaginary_wavenumber_per_cm": 126, "stiff_vibrations_per_cm": [1707, 2083, 2175, 2210, 2231, 2243], "bonded_neighbours_Å": {"Si11": "Si27 2.38, Si23 2.38, Si12 2.38, Si160 2.86", "Si12": "H161 1.60, Si28 2.35, Si24 2.35, Si11 2.38, Si160 2.77", "Si160": "H162 1.48, H163 1.51, H161 1.72, Si159 2.33, Si12 2.77, Si11 2.86", "H161": "Si12 1.60, Si160 1.72"}, "loewdin_charges_e": {"Si11": -0.21, "Si12": 0.22, "Si160": 0.48, "H161": -0.04, "mean of all atoms": 0.04}, "gap_eV": {"r²SCAN+rVV10": 1.65, "HSE06-D3(BJ)": 2.06}, "dipole_e_Å": 0.34}, {"state": "the path's end", "is": "a minimum", "energy_eV": -2.53, "lengths_Å": {"Si160–Si11": 2.35, "H161–Si12": 1.49, "Si160–H161": 4.02}, "stiff_vibrations_per_cm": [2155, 2171, 2189, 2201, 2210, 2221], "bonded_neighbours_Å": {"Si11": "Si160 2.35, Si27 2.36, Si23 2.36, Si12 2.41", "Si12": "H161 1.49, Si24 2.36, Si28 2.36, Si11 2.41", "Si160": "H163 1.49, H162 1.49, Si159 2.34, Si11 2.35", "H161": "Si12 1.49"}, "loewdin_charges_e": {"Si11": 0.01, "Si12": 0.16, "Si160": 0.25, "H161": -0.05, "mean of all atoms": 0.04}, "gap_eV": {"r²SCAN+rVV10": 1.97, "HSE06-D3(BJ)": 2.43}, "dipole_e_Å": 0.22}]}, "structures": {"about": "Positions in Å of the reacting groups and the atoms that hold them, with the vacuum along +z. The slab is periodic in its plane, so two bonded atoms may be printed a cell apart. The minima and saddles are r²SCAN+rVV10's.", "the path's start": "Si11 8.23 7.68 15.26; Si12 10.53 7.69 14.69; Si23 7.80 5.84 13.81; Si24 11.42 5.73 13.75; Si27 7.81 9.54 13.81; Si28 11.42 9.65 13.75; Si159 9.41 6.53 18.53; Si160 10.84 8.13 17.59; H161 11.40 7.57 16.24; H162 10.26 9.45 17.29; H163 12.13 8.31 18.30; H164 8.12 7.15 18.88; H165 9.25 5.40 17.59; H166 10.08 6.04 19.77", "the saddle": "Si11 8.28 7.68 15.18; Si12 10.62 7.69 14.74; Si23 7.80 5.80 13.80; Si24 11.42 5.71 13.75; Si27 7.80 9.56 13.80; Si28 11.42 9.66 13.74; Si159 8.66 6.62 18.53; Si160 10.01 8.15 17.41; H161 11.18 7.66 16.25; H162 9.55 9.55 17.22; H163 11.29 8.30 18.18; H164 7.26 7.11 18.46; H165 8.79 5.32 17.85; H166 9.08 6.45 19.95", "the path's end": "Si11 8.39 7.70 15.00; Si12 10.80 7.69 14.99; Si23 7.79 5.77 13.78; Si24 11.42 5.77 13.77; Si27 7.81 9.61 13.74; Si28 11.42 9.61 13.77; Si159 6.17 6.05 17.77; Si160 7.39 7.94 17.12; H161 11.34 7.69 16.39; H162 6.44 9.09 17.02; H163 8.41 8.28 18.15; H164 5.09 6.42 18.71; H165 5.56 5.43 16.56; H166 7.05 5.04 18.42"}, "run_times": ["relaxations with the learned potential PET-MAD and D3(BJ) (158 atoms): 36 s on 8 vCPUs (Intel Xeon).", "search for the step's paths with the learned potential PET-MAD and D3(BJ) (166 atoms): 3,187 s on 16 vCPUs (Intel Xeon).", "r²SCAN+rVV10 relaxation in our DFT code, with the learned potential PET-MAD choosing the steps, 4 runs (158 to 166 atoms): 67 to 82 s each on 16 vCPUs (AMD EPYC).", "r²SCAN+rVV10 single point in our DFT code, with a search for lower electronic states, 7 runs (158 to 166 atoms): 84 to 171 s each on 16 vCPUs (AMD EPYC).", "r²SCAN+rVV10 relaxation of a molecule in our DFT code, with the learned potential PET-MAD choosing the steps (8 atoms): 16 s on 8 vCPUs (AMD EPYC).", "r²SCAN+rVV10 single point of a molecule in our DFT code, with a search for lower electronic states (8 atoms): 25 s on 8 vCPUs (AMD EPYC).", "r²SCAN+rVV10 search for saddles and their ends in our DFT code, with the learned potential PET-MAD choosing the steps (166 atoms): 893 s on 16 vCPUs (AMD EPYC).", "rev-vdW-DF2 single point of a molecule in our DFT code, with a search for lower electronic states (8 atoms): 11 s on 8 vCPUs (AMD EPYC).", "RPBE single point of a molecule in our DFT code, with a search for lower electronic states (8 atoms): 6 s on 8 vCPUs (AMD EPYC).", "HSE06-D3(BJ) single point of a molecule in our DFT code, with a search for lower electronic states (8 atoms): 13 s on 8 vCPUs (AMD EPYC).", "rev-vdW-DF2 single point in our DFT code, with a search for lower electronic states (158 atoms): 67 s on 16 vCPUs (AMD EPYC).", "RPBE single point in our DFT code, with a search for lower electronic states (158 atoms): 57 s on 16 vCPUs (AMD EPYC).", "HSE06-D3(BJ) single point in our DFT code, with a search for lower electronic states (158 atoms): 22 s on one H200.", "rev-vdW-DF2 single points on 3 structures in our DFT code, with a search for lower electronic states (166 atoms): 233 s on 16 vCPUs (AMD EPYC).", "RPBE single points on 3 structures in our DFT code, with a search for lower electronic states (166 atoms): 142 s on 16 vCPUs (AMD EPYC).", "HSE06-D3(BJ) single points on 3 structures in our DFT code, with a search for lower electronic states (166 atoms): 74 s on one H200.", "r²SCAN+rVV10 force constants by finite differences in our DFT code, 4 runs (158 to 166 atoms): 352 to 899 s each on 16 vCPUs (AMD EPYC).", "r²SCAN+rVV10 force constants by finite differences in our DFT code (8 atoms): 80 s on 8 vCPUs (AMD EPYC).", "single points of a molecule or a capped cluster in HSE06-D3(BJ), ωB97M-V, r²SCAN+rVV10, in a triple-zeta basis, in our DFT code, 5 runs (8 to 29 atoms): 5 to 23 s each on 8 vCPUs (AMD EPYC).", "CCSD(T) of a molecule or a capped cluster in a triple-zeta basis, with MP2 in a quadruple-zeta one, in our DFT code, 4 runs (21 to 29 atoms): 60 to 204 s each on 32 vCPUs (AMD EPYC).", "CCSD(T) of a molecule or a capped cluster in a triple-zeta basis, with MP2 in a quadruple-zeta one, in our DFT code (8 atoms): 6 s on 8 vCPUs (AMD EPYC)."]}